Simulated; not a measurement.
{"formula": "Hf3Ni4Bi2Sb2", "space_group": "I-42m", "property": "dielectric response", "method": {"name": "r²SCAN perturbation theory, at 0 K", "program": "dft", "known_error": "In our tests of r²SCAN on salts of Pb or Bi, without spin–orbit coupling, the static permittivity was typically 17% from the measured one and up to 68% (12 crystals), and the electronic permittivity was typically 26% too low where it was over 10 (6 crystals)."}, "notes": ["The indices and the reflectance, at normal incidence, hold well below the gap and above the vibrations, and the polarisability is by Clausius and Mossotti's relation.", "Tensors have x along a and y in the plane of a and b, and a Born tensor is that of the atom at its site's listed position, with a row for each direction of the field. An element's sites are numbered in the structure's order.", "The listed frequencies are harmonic, at Γ and transverse, with each degenerate set given once. Stability away from Γ wasn't calculated.", "The static permittivity is for a cell that keeps its shape, so it leaves out any part from a piezoelectric strain.", "The remaining notes are on the crystal's structure and ground state.", "Without spin–orbit coupling, the gap in r²SCAN of a compound of Pb, Bi or Po can be far wider than the real one, as it is in PbTe and Bi₂Te₃."], "caution": "Some of these results are doubtful; see the notes after them.", "values": {"static_permittivity": 22.4, "electronic_permittivity": 18.7, "ionic_permittivity": 3.69, "refractive_index": 4.32, "principal_refractive_indices": [4.324, 4.324, 4.324], "birefringence": 0.0, "reflectance_below_the_gap": 0.39, "electronic_polarisability_Å3_per_formula_unit": 46.0, "static_permittivity_tensor": [[22.5, 0, 0], [0, 22.5, 0], [0, 0, 22.3]], "electronic_permittivity_tensor": [[18.7, 0, 0], [0, 18.7, 0], [0, 0, 18.7]], "born_charges_e": [{"site": "Hf1", "mean": 2.68, "tensor": [[2.99, 0, 0], [0, 2.99, 0], [0, 0, 2.05]]}, {"site": "Hf2", "mean": 2.63, "tensor": [[2.48, 0.43, 0], [-0.43, 2.48, 0], [0, 0, 2.91]]}, {"site": "Ni", "mean": -3.04, "tensor": [[-3.07, 0.15, 0.03], [0.15, -3.07, 0.03], [-0.44, -0.44, -2.98]]}, {"site": "Bi", "mean": 0.9, "tensor": [[1.41, 0, 0], [0, 0.68, 0], [0, 0, 0.61]]}, {"site": "Sb", "mean": 1.21, "tensor": [[1.11, 0.08, 0], [0.08, 1.11, 0], [0, 0, 1.4]]}], "infrared_active_frequencies_cm-1": [75, 92, 94, 103, 142, 147, 156, 169, 179, 210, 215, 223, 224, 226], "permittivity_that_each_adds": [0.0, 0.0, 0.01, 0.06, 0.02, 0.02, 0.13, 0.01, 0.03, 0.34, 0.64, 0.3, 1.32, 0.81], "other_optical_frequencies_cm-1": [116, 122, 135, 204, 221, 224, 224], "highest_polar_longitudinal_frequency_cm-1": 243}, "structure": {"cell": {"a": 6.09, "c": 12.142}, "sites": [["Hf", "2a", 0, 0, 0], ["Hf", "4d", 0, 0.5, 0.25], ["Ni", "8i", 0.2375, 0.2375, 0.1335], ["Bi", "4c", 0, 0.5, 0], ["Sb", "4e", 0, 0, 0.2618]], "relaxed_in": "r²SCAN", "starting_structure": "a calculated one from the Open Quantum Materials Database"}, "ground_state": {"method": "r²SCAN", "program": "dft", "energy_above_hull_meV_per_atom": 0, "magnetic_order": "none"}, "notes_on_the_results": {"notes": ["The k-mesh may be coarse for the vibrations. It wasn't refined further, since a small error in their forces would change the static permittivity by under 4%.", "The least direct gap is only 1.12 eV in r²SCAN, whose gaps are usually too narrow, and spin–orbit coupling is left out, so the electronic permittivity and the figures that follow from it may be far off.", "Of the 3.69 that the ions add to the mean permittivity, 1.32 comes from the vibration at 224 cm⁻¹ (kinetic energy 69% Ni and 25% Sb), 0.81 from that at 226 cm⁻¹ (80% Ni and 11% Sb) and 0.64 from that at 215 cm⁻¹ (75% Ni and 14% Hf). The lowest vibration that adds 0.1 or more is at 156 cm⁻¹ (38% Sb, 31% Ni and 30% Hf), and adds 0.13. The polar vibrations' mean frequency, weighted by what each adds and taken over inverse squares, is 216 cm⁻¹. That leaves out those under 147 cm⁻¹, which together add only 0.10.", "The lowest optical vibration's kinetic energy is 82% Bi and 13% Hf, and the highest one's 80% Ni and 11% Sb."]}, "run_times": {"this_property": ["r²SCAN DFPT Γ-point phonons, permittivity and Born charges with their ground state (11 atoms, 5×5×5 k-mesh, further k-points of its own for the field's response): 1.8 min on 16 vCPUs (Intel Xeon)."]}}